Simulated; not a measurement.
{"formula": "FrFeCr2O8", "space_group": "P-3", "property": "band gap", "method": {"name": "HSE06, without phonons or spin–orbit coupling, but for the values that name the coupling", "program": "dft", "known_error": "In our tests on 44 magnetic insulators of 3d metals, HSE06 missed the measured gap, mostly an edge of absorption, by 0.7 eV on average, and was usually too wide."}, "notes": ["Whether the gap is direct is judged in the zone of the magnetic cell, which is twice as large as the crystal's primitive cell and folds its bands.", "Excitations within a partly filled d shell can absorb light far below this gap.", "That is with the moments along c, and is only an estimate, since a magnet's band edges may be other states in the two methods.", "The remaining notes are on the crystal's structure and ground state.", "Nearly all the compounds of Fr from which the hull is built are copies of like elements' compounds, so a missing competing phase is likelier than usual.", "r²SCAN+U can choose the wrong magnetic order, or give one to a crystal that really has none."], "structure": {"cell": {"a": 5.327, "c": 8.423}, "sites": [["Fr", "1a", 0, 0, 0], ["Fe", "1b", 0, 0, 0.5], ["Cr", "2d", "1/3", "2/3", 0.3006], ["O", "2d", "1/3", "2/3", 0.1102], ["O", "6g", 0.0923, 0.3379, 0.3614]], "relaxed_in": "r²SCAN+U (U = 2.5 eV on Fe and 1 eV on Cr)", "starting_structure": "a guess, made by putting other elements into another crystal's structure, with its cell estimated from like compounds, by learned potentials and a fit to DFT's volumes"}, "values": {"band_gap_eV": 3.25, "gap_type": "indirect", "least_direct_gap_eV": 3.29, "band_gap_with_spin_orbit_eV": 3.24, "sizes_of_the_largest_moments_within_atomic_spheres_μB": {"Fe": 4.04}}, "ground_state": {"method": "r²SCAN+U", "program": "dft", "energy_above_hull_meV_per_atom": 0, "band_gap_eV": 2.29, "band_gap_with_spin_orbit_eV": 2.28, "magnetic_order": "antiferromagnetic"}, "notes_on_the_results": {"notes": ["The gap with spin–orbit coupling is HSE06's, less the 0.01 eV that the coupling takes from the gap in r²SCAN+U on this structure."]}, "run_times": {"this_property": ["HSE06 single point with band energies (24 atoms, 12 k-points, bands at 4 k-points, spin-polarised): 71 s on 32 vCPUs (Intel Xeon)."]}}